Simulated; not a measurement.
{"formula": "ZrMn4Al8", "space_group": "I4/mmm", "property": "relaxed structure and formation energy", "method": {"name": "r²SCAN", "program": "dft", "known_error": "On magnetic metals in our tests, it missed measured formation enthalpies by 0.08 eV per atom and volumes by 2% on average. Its competing phases and elements may have used any of our builds. Put on one zero, their energies agreed within 0.13 meV per atom in nine of ten, but about one magnetic run in fifty ended in another state."}, "notes": ["A learned potential took the relaxation's first steps, and DFT finished it. No distortion of lower symmetry was looked for, except any that an order of spins or orbitals brings, so the crystal may be unstable against one.", "The hull is built from a list of measured and predicted phases of these elements, in the same method. Most of those were relaxed by a learned potential and then loosely by DFT, which in a few left the potential's cell as it was.", "In our tests the cohesive energies of 22 transition metals missed by 0.4 eV per atom on average, and a compound carries its elements' errors in proportion.", "The states at the Fermi level are averaged over about 0.1 eV.", "A label such as Al1 counts that element's sites, in the structure's order.", "The formation energy is relative to ω-Zr (lower in r²SCAN than its usual form), antiferromagnetic δ-Mn (lower in r²SCAN than its usual form) and fcc Al.", "Our list of phases has no other structure of this formula, so none was compared.", "r²SCAN can give a metal moments that are too large, or that the real one lacks, and can choose the wrong order."], "structure": {"cell": {"a": 8.674, "c": 5.159}, "sites": [["Zr", "2a", 0, 0, 0], ["Mn", "8f", 0.25, 0.25, 0.25], ["Al", "8i", 0.338, 0, 0], ["Al", "8j", 0.2798, 0.5, 0]], "relaxed_in": "r²SCAN", "before_relaxation": {"source": "a calculated one, made by putting other elements into a structure from the Materials Project or the Crystallography Open Database and relaxing it with the learned potential PET-OMat", "space_group": "I4/mmm", "cell": {"a": 8.693, "c": 4.897}, "sites": [["Zr", "2a", 0, 0, 0], ["Mn", "8f", 0.25, 0.25, 0.25], ["Al", "8i", 0.3384, 0, 0], ["Al", "8j", 0.2859, 0.5, 0]]}}, "values": {"formation_energy_eV_per_atom": -0.344, "energy_above_hull_meV_per_atom": 33, "cohesive_energy_eV_per_atom": 3.99, "band_gap_eV": 0.0, "states_at_fermi_level_per_eV_per_atom": 0.48, "unenhanced_sommerfeld_coefficient_mJ_per_K2_per_mol_of_atoms": 1.14, "density_g_per_cm3": 4.51, "volume_Å3_per_atom": 14.93, "magnetic_order": "ferromagnetic", "kind_of_order_is_decided_in_this_method": true, "net_moment_μB_per_formula_unit": 9.65, "dimensions_of_bonding": 3, "is_polar": false, "nearest_neighbours_Å": {"Mn–Al": 2.54, "Zr–Al": 2.93}, "neighbours": {"Zr": "12 Al (4 at 2.93 and 8 at 3.21 Å) and 8 Mn at 3.33 Å", "Mn": "8 Al (4 at 2.54 and 4 at 2.64 Å), 2 Mn at 2.58 Å and 2 Zr at 3.33 Å [icosahedron]", "Al1": "4 Mn at 2.64 Å, 9 Al (5 at 2.77 to 2.81 and 4 at 3.26 Å) and 1 Zr at 2.93 Å", "Al2": "4 Mn at 2.54 Å, 6 Al (2 at 2.70, 2 at 2.77 and 2 at 2.80 Å) and 2 Zr at 3.21 Å [distorted icosahedron]"}, "lowest_mixture_of_other_formulas": [{"formula": "ZrMn2Al5", "space_group": "I4/mmm", "share_of_atoms": 0.615, "formation_energy_eV_per_atom": -0.431, "structure_is_by_analogy": true}, {"formula": "Mn3Al5", "space_group": "I4/mmm", "share_of_atoms": 0.308, "formation_energy_eV_per_atom": -0.283, "structure_is_from": "Alexandria"}, {"formula": "MnAl", "space_group": "P4/mmm", "share_of_atoms": 0.077, "formation_energy_eV_per_atom": -0.324, "structure_is_from": "the Materials Project"}], "energy_above_that_mixture_meV_per_atom": 33}, "notes_on_the_results": {"notes": ["The relaxed crystal is itself among the listed phases, one built by analogy with a form of ZrFe₄Al₈."]}, "run_times": {"relaxation_and_ground_state": ["The learned potential PET-OMat, first guess at the structure, which DFT may not use (13 atoms): 9 s on 4 vCPUs (AMD EPYC).", "r²SCAN single point, 8 runs: from 8 s (13 atoms, 45 k-points, spin-polarised) to 44 s (26 atoms, 24 k-points, spin-polarised) on 4 vCPUs, summing to 2.6 min.", "r²SCAN single point, 12 runs (spin-polarised): from 9 s (13 atoms, 160 k-points, light settings) to 54 s (26 atoms, 250 k-points) on 16 vCPUs (Intel Xeon), summing to 4.5 min.", "r²SCAN relaxation (13 atoms, 256 k-points, spin-polarised, 7 steps): 38 s on 4 vCPUs (Intel Xeon 6975P-C).", "r²SCAN relaxation, 3 runs (26 atoms, 90 k-points, spin-polarised): from 18 s (6 steps) to 51 s (7 steps) on 16 vCPUs, summing to 1.7 min.", "r²SCAN single point, 2 runs (13 atoms, 160 k-points, spin-polarised, light settings): 30 to 34 s each on 4 vCPUs (Intel Xeon).", "r²SCAN single point with band energies (13 atoms, 500 k-points, bands at 140 k-points, spin-polarised): 12 s on 16 vCPUs (AMD EPYC).", "Together these used 2.0 vCPU-hours."]}}